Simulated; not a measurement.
{"formula": "Mn2B", "space_group": "I4/mcm", "property": "relaxed structure and ground state", "method": {"name": "r²SCAN+rVV10", "program": "dft", "in_general": "The crystal is relaxed with density functional theory in a plane-wave PAW code, using r²SCAN+rVV10, with spin. That is r²SCAN, a meta-GGA functional, with the nonlocal rVV10 term for dispersion forces. DFT starts from a learned potential's guess (PET-MAD or PET-OMat) where that lies near the starting structure, and from the starting structure too where the guess goes far. A few collinear magnetic orders are tried wherever a moment survives, and the relaxation keeps the starting symmetry unless such an order lowers it. All this is at 0 K, for perfectly ordered crystals, without zero-point energy, spin–orbit coupling or a Hubbard U.", "caveats": ["In our tests, without rVV10, r²SCAN made most magnetic metals' net moments too large, a few by over half. A weak moment can be several times too large, and even a large one may not be real."]}, "notes": ["In our tests, without rVV10, r²SCAN made most magnetic metals' net moments too large, a few by over half. A weak moment can be several times too large, and even a large one may not be real."], "structure": {"cell": {"a": 5.085, "c": 4.215}, "sites": [["Mn", "8h", 0.1623, 0.6623, 0], ["B", "4a", 0, 0, 0.25]], "relaxed_in": "r²SCAN+rVV10", "starting_structure": "a measured one from the Crystallography Open Database", "before_relaxation": {"space_group": "I4/mcm", "cell": {"a": 5.148, "c": 4.208}, "sites": [["Mn", "8h", 0.163, 0.663, 0], ["B", "4a", 0, 0, 0.25]]}}, "values": {"volume_Å3_per_atom": 9.08, "density_g_per_cm3": 7.35, "formation_energy_eV_per_atom": -0.308, "cohesive_energy_eV_per_atom": 4.72, "band_gap_eV": 0.0, "magnetic_order": "ferrimagnetic", "net_spin_moment_μB_per_formula_unit": 0.07, "largest_atomic_spin_moment_μB": 2.58}, "measured": ["Measured at an unlisted temperature: a = 5.148 Å and c = 4.208 Å (Acta Chemica Scandinavica, 1950; COD 1511237). The relaxed volume is 2.3% smaller. In the measured cell, the relaxed fractional coordinates put every atom within 0.01 Å of its measured place."], "notes_on_the_results": {"notes": ["Relaxed Mn₂B: space group I4/mcm, 6 atoms in the primitive cell, 9.08 Å³ per atom, 7.35 g/cm³", "Neighbours: Mn has 4 B at 2.18 Å and 11 Mn at 2.33 to 2.69 Å. B has 2 B at 2.11 Å and 8 Mn at 2.18 Å.", "Formation energy: −0.308 eV per atom, from antiferromagnetic δ-Mn (space group Im-3m, lower in r²SCAN+rVV10 than its usual form) and α-rhombohedral B (space group R-3m).", "Cohesive energy: 4.72 eV per atom, from free atoms. The elements' own are Mn 3.46, B 6.30.", "Magnetism: ferrimagnetic, with a net moment of 0.07 μB per formula unit (μ₀M = 0.031 T). Spins are opposed in all of the Mn–Mn pairs at 2.33 Å and in all at 2.46 Å. The moments within atomic spheres, whose radii are about 0.4 of each atom's shortest bond and so grow with it, are Mn 2.47, 0.13 and −2.58 μB.", "This is the lowest state found from 17 collinear starts. On the structure relaxed from parallel spins, rougher runs with fewer k-points give the states these energies in meV per magnetic atom, by the share of Mn–Mn pairs that are opposed: half at 2.39 Å, half at 2.42 Å and half at 2.68 Å, −251; all at 2.39 Å, all at 2.42 Å and half at 2.68 Å (2.0 μB on Mn), −208; all at 2.39 Å, none at 2.42 Å and half at 2.68 Å (1.8 μB on Mn), −90; all at 2.39 Å, half at 2.42 Å and half at 2.68 Å (2.0 μB on Mn), −89; parallel (1.8 μB on Mn), 0. The order that ends lowest has all at 2.39 Å and all at 2.42 Å opposed. With each relaxed and with the full k-points, this state lies 281 meV per magnetic atom below parallel spins. The list leaves out further states, from +1.7 up. The atoms that count as magnetic here are half of the Mn.", "This order strains the crystal by up to 1.0% and shifts atoms by up to 0.01 Å, which is averaged out in the structure above.", "Band gap (r²SCAN+rVV10): none, so it is a metal. The density of states at the Fermi level, averaged over about 0.1 eV, is 0.30 per eV per atom. Its spin polarisation is 39%, in favour of the minority spin."], "on_the_method": {"caveats": ["Its ground state is ferrimagnetic by opposed spins, unequal in size or number, on sites that are all alike in the starting structure."]}}, "run_times": {"this_calculation": ["r²SCAN+rVV10 single point, 17 runs: from 5 s (6 atoms, 192 k-points, spin-polarised) to 18 s (6 atoms, 9×9×9 k-mesh, spin-polarised, light settings) on 4 vCPUs (AMD EPYC), summing to 2.5 min.", "r²SCAN+rVV10 single point, 7 runs (spin-polarised): from 5 s (6 atoms, 12×12×12 k-mesh) to 22 s (12 atoms, 384 k-points, light settings) on 16 vCPUs, summing to 90 s.", "r²SCAN+rVV10 relaxation, 6 runs (spin-polarised): from 7 s (6 atoms, 1,536 k-points, 6 steps) to 16 s (6 atoms, 9×9×9 k-mesh, 6 steps) on 16 vCPUs, summing to 66 s.", "r²SCAN+rVV10 single point (6 atoms, 192 k-points, spin-polarised): 71 s on 4 vCPUs (AMD EPYC).", "r²SCAN+rVV10 single point with band energies (6 atoms, 12×12×12 k-mesh, bands at 621 k-points, spin-polarised): 13 s on 16 vCPUs (AMD EPYC).", "Together these used 60 vCPU-minutes."]}}